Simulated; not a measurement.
{"formula": "DyNiSb", "space_group": "F-43m", "property": "a U for most anions' p and metals' d shells, and the gap", "method": {"name": "ACBN0, starting from the crystal as relaxed in r²SCAN", "program": "Octopus 16.4; Quantum ESPRESSO 7.5", "run_in": "PBEsol+U by ACBN0", "as_run": ["Octopus calculated a U, less its J, for each shell below, from its own orbitals and occupations by ACBN0, self-consistently in PBEsol, without spin or spin–orbit coupling and with no atom moved."], "by_quantity": ["band gap: PBEsol with ACBN0's U's; with no U on a p shell"], "in_general": "ACBN0 gives most anions' p shells and most metals' filled or filling d shells a U, from their Hartree–Fock energy, self-consistently in PBEsol without spin–orbit coupling. Its orbitals aren't orthogonalised, which can change gaps by 1 eV. A magnet starts from its ground state's order, and its orbitals' states aren't searched. On 67 crystals, four magnetic, our tests missed measured gaps by 0.5 eV on average, and by up to 2.4. Octopus calculates the U's and the bands, and Quantum ESPRESSO checks the gap with the same U's. Our own scripts read the gaps from them.", "caveats": ["Our PAW files hold the 4f electrons of Dy in the core, as those of a trivalent ion, so its 4f moments and levels are left out unless a method treats that shell by name."]}, "notes": ["Octopus calculated a U, less its J, for each shell below, from its own orbitals and occupations by ACBN0, self-consistently in PBEsol, without spin or spin–orbit coupling and with no atom moved.", "The band edges were sought on the k-mesh, and at the ground state's own edges and nearest valleys.", "No p shell gets a U in this crystal, so a gap between s and p bands stays about as narrow as in plain PBEsol.", "The 4f electrons of Dy are held in the core, so their levels are left out of the gap.", "The pseudopotential of Dy was made with PBE."], "caution": "Some of these results are doubtful; see the notes after them.", "values": {"band_gap_by_ACBN0_in_eV": "0 (with no U on a p shell)", "mean_U_of_the_most_electronegative_anion's_p_shell_by_ACBN0_in_eV": null}, "structure": {"cell": {"a": 6.309}, "sites": [["Dy", "4a", 0, 0, 0], ["Ni", "4c", 0.25, 0.25, 0.25], ["Sb", "4b", 0.5, 0.5, 0.5]], "relaxed_in": "r²SCAN", "starting_structure": "a measured one from the Crystallography Open Database"}, "notes_on_the_results": {"notes": ["Warning: the run was set up for an insulator, so the U's of this metallic state are not settled.", "Hubbard U: Ni 3d 9.74 and Sb 4d 18.28 eV. No other shell gets one. A state counts towards a U by its share on that shell, so the U is smaller, often by half, where the shell's band mixes with another.", "Band gap: those U's give none (Quantum ESPRESSO, which checks it, gives none). In plain PBEsol, on the same structure, the gap is 0.30 eV."], "on_the_method": {"caveats": ["Warning: the run was set up for an insulator, so the U's of this metallic state are not settled."]}}, "run_times": {"this_calculation": ["Octopus, PBEsol ACBN0 self-consistent DFT+U ground state with a second run without U (3 atoms, 4×4×4 k-mesh, 26×26×26 real-space grid): 2.9 min on 16 vCPUs (AMD EPYC)."]}}